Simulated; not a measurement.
{"material": "amorphous Si₃₅B₂₈Ca₂₂Al₁₅ oxide", "family": "silicate glasses and oxynitrides", "design": {"base": "Si", "second": "B", "second_percent": 28, "third": "Al", "third_percent": 15, "fourth": "Ca", "fourth_percent": 22, "nitrogen": 0}, "nominal_atomic_percent": {"Al": 5.85, "B": 10.92, "Ca": 8.58, "O": 61.01, "Si": 13.65}, "method": "One cell of this glass, which learned potentials quenched from the melt and DFT then relaxed. One cell's values scatter about the glass's. Springs kept the hot anions from pairing. So fast a quench leaves more disorder than a real glass has, and the composition may really crystallise or unmix. VASP then calculated the cells in r²SCAN+rVV10 at one k-point, without spin. A cell counts as relaxed if no force is over 0.15 eV/Å. A learned potential proposes how the ions follow a strain or a field, and directions in which it slides are pinned. That can leave one cell's modulus a fifth too high. The moduli are Voigt's averages, an upper bound. Neighbours are counted within 1.32 times the cation's usual distance to its three nearest anions, and their means are over the cations. The mean bond length averages each kind of bond's median. The formation energy is from the elements' crystals and molecules, whose runs had their own cutoff and k-meshes, with no correction. The electrons' responses are plain r²SCAN's. The spectrum is of independent electrons on a finer mesh, with the empty bands raised by HSE06's shift. Tauc's line is fitted where α is 30,000 to 200,000 per cm, and no gap is given where it ends well below the cells' lowest transitions. The index is at 633 nm, from ε∞ in a finite field, with that spectrum's dispersion.", "check_against_measurements": {"summary": "Against measurements on dense films and bulk glasses of oxides and oxynitrides, this method's mean error, and its root-mean-square error in a change, were: density 1% low and 5% (45 cases); Young's modulus 18% low and 21% (29 cases); index 1% high and 3% (34 cases); dielectric constant κ 3% low and 37% (76 cases); Tauc gap 13% low and 23% (31 cases, and 1 with no value). Over amorphous materials of all sorts, they were 1% high and 2% for 50 bond lengths, and 1% high and 13% for 53 coordination numbers. No formation energy or thermal conductivity was compared.", "properties": {"density": {"bar": "met", "least_change_taken_as_resolved": "12%"}, "Young's modulus": {"bar": "missed, with an error in a change of 21% (23% among films), against a bar of 11% and 64% for predicting no change", "least_change_taken_as_resolved": "26%"}, "refractive index": {"bar": "missed, with an error in a change of 4.1% among films, against a bar of 3.5% and 19% for predicting no change", "least_change_taken_as_resolved": "7%"}, "dielectric constant κ": {"bar": "missed, with an error in a change of 37% (45% among films), against a bar of 15% and 90% for predicting no change", "least_change_taken_as_resolved": "57%"}, "Tauc gap": {"bar": "missed, with an error in a change of 23%, against a bar of 9% and 39% for predicting no change", "least_change_taken_as_resolved": "26%"}, "mean bond length": {"bar": "missed, with an error in a change of 2.7% among films, against a bar of 2% and 22% for predicting no change", "least_change_taken_as_resolved": "4%"}, "mean coordination number": {"bar": "missed, with an error in a change of 13% (15% among films), against a bar of 10% and 69% for predicting no change", "least_change_taken_as_resolved": "17%"}}}, "atoms_in_the_cell": {"Al": 7, "B": 11, "Ca": 8, "O": 61, "Si": 13}, "density_g_per_cm3": 2.449, "youngs_modulus_gpa": 67.516, "mean_coordination": 4.308, "mean_bond_length_angstrom": 1.841, "formation_energy_ev_per_atom": -3.007, "static_dielectric_constant": 5.86, "refractive_index": 1.548, "tauc_gap_ev": 6.992, "bulk_modulus_gpa": 50.391, "shear_modulus_gpa": 26.442, "electronic_dielectric_constant": 2.366, "hse06_gap_between_levels_at_gamma_ev": 5.958, "failures": [], "structure_from_the_learned_potential": {"cubic_cell_side_angstrom": 11.035, "positions_angstrom": {"Al": [[2.037, 9.401, 2.675], [3.009, 5.862, 9.974], [3.625, 7.54, 7.348], [2.154, 4.033, 1.912], [9.12, 4.913, 8.919], [10.607, 4.105, 6.696], [6.157, 9.02, 6.035]], "B": [[8.115, 7.463, 4.573], [8.937, 3.438, 4.39], [5.218, 5.821, 2.887], [2.415, 3.001, 10.713], [4.647, 3.371, 3.194], [0.798, 4.127, 9.306], [2.865, 2.119, 4.079], [10.676, 0.345, 6.488], [2.461, 6.821, 1.571], [11.032, 6.696, 5.639], [8.378, 3.371, 0.071]], "Ca": [[2.206, 8.934, 10.635], [4.223, 0.583, 1.63], [5.371, 4.03, 0.14], [0.636, 7.21, 8.199], [6.117, 0.84, 4.557], [10.875, 6.425, 2.562], [7.488, 7.245, 1.368], [2.62, 5.18, 4.883]], "O": [[5.491, 9.523, 4.486], [9.337, 0.125, 6.29], [1.347, 3.736, 6.574], [8.673, 6.974, 3.56], [9.479, 6.577, 9.203], [3.868, 5.787, 6.801], [3.809, 10.422, 10.63], [7.52, 7.927, 5.582], [7.468, 1.939, 7.167], [10.677, 5.871, 6.653], [10.929, 1.611, 2.299], [2.482, 1.675, 5.364], [8.113, 0.142, 0.25], [0.333, 4.23, 1.992], [2.076, 2.253, 0.993], [9.647, 3.139, 0.478], [4.585, 3.038, 1.91], [1.478, 10.6, 1.449], [4.418, 2.337, 4.143], [2.89, 7.384, 8.935], [6.51, 0.814, 2.399], [2.417, 5.752, 2.407], [0.109, 8.416, 9.997], [2.341, 3.356, 3.569], [4.784, 0.751, 8.511], [3.775, 9.423, 2.583], [5.098, 8.343, 7.143], [5.718, 1.048, 10.953], [6.847, 10.598, 6.457], [10.773, 8.053, 5.919], [2.82, 4.308, 0.206], [3.548, 2.383, 10.07], [2.214, 8.25, 6.488], [9.651, 6.985, 0.78], [1.612, 7.898, 1.844], [6.176, 4.378, 7.095], [5.888, 5.68, 1.731], [8.692, 4.305, 7.292], [8.989, 3.281, 3.015], [0.698, 6.322, 4.574], [8.495, 8.741, 10.345], [6.302, 9.913, 9.701], [0.031, 1.639, 6.651], [8.038, 4.246, 10.128], [2.51, 1.02, 3.143], [4.812, 4.698, 3.667], [10.037, 3.667, 5.084], [1.42, 5.333, 9.302], [6.301, 8.859, 2.036], [8.431, 10.945, 8.687], [3.14, 6.888, 0.399], [0.577, 10.396, 6.524], [4.899, 7.065, 3.475], [4.053, 3.172, 7.57], [2.26, 1.411, 7.91], [10.628, 4.018, 8.614], [7.347, 2.721, 0.71], [1.246, 3.023, 9.917], [7.655, 3.328, 5.012], [4.549, 5.137, 9.247], [1.294, 9.431, 4.198]], "Si": [[10.255, 3.072, 1.998], [7.013, 1.127, 0.936], [3.652, 1.921, 8.519], [4.667, 4.675, 7.679], [9.777, 7.684, 10.383], [8.012, 0.383, 7.196], [1.035, 9.055, 5.711], [5.147, 8.693, 3.101], [1.386, 1.099, 1.952], [7.455, 3.495, 6.648], [7.871, 10.182, 10.009], [5.088, 10.966, 9.892], [1.609, 2.141, 6.602]]}}, "structure_relaxed_by_dft": {"cubic_cell_side_angstrom": 11.012, "positions_angstrom": {"Al": [[2.024, 9.385, 2.673], [3.006, 5.846, 9.956], [3.608, 7.531, 7.338], [2.176, 4.012, 1.916], [9.088, 4.911, 8.882], [10.582, 4.084, 6.676], [6.148, 8.988, 6.029]], "B": [[8.119, 7.442, 4.568], [8.919, 3.436, 4.367], [5.209, 5.803, 2.899], [2.413, 2.99, 10.687], [4.637, 3.358, 3.202], [0.789, 4.117, 9.288], [2.85, 2.097, 4.077], [10.637, 0.37, 6.474], [2.491, 6.795, 1.58], [11.0, 6.682, 5.624], [8.349, 3.378, 0.056]], "Ca": [[2.218, 8.895, 10.64], [4.201, 0.612, 1.62], [5.361, 4.025, 0.141], [0.631, 7.194, 8.179], [6.099, 0.812, 4.558], [10.872, 6.415, 2.542], [7.477, 7.217, 1.37], [2.617, 5.186, 4.862]], "O": [[5.488, 9.49, 4.477], [9.3, 0.156, 6.266], [1.357, 3.746, 6.569], [8.675, 6.955, 3.55], [9.462, 6.571, 9.164], [3.843, 5.782, 6.782], [3.796, 10.408, 10.615], [7.514, 7.905, 5.572], [7.422, 1.937, 7.164], [10.645, 5.85, 6.632], [10.887, 1.615, 2.273], [2.466, 1.655, 5.361], [8.108, 0.147, 0.263], [0.356, 4.227, 1.973], [2.081, 2.234, 0.99], [9.626, 3.164, 0.453], [4.543, 3.051, 1.907], [1.45, 10.561, 1.436], [4.411, 2.3, 4.126], [2.877, 7.369, 8.922], [6.475, 0.82, 2.402], [2.453, 5.726, 2.421], [0.129, 8.375, 9.994], [2.336, 3.346, 3.577], [4.781, 0.737, 8.485], [3.761, 9.407, 2.576], [5.087, 8.32, 7.141], [5.714, 1.046, 10.923], [6.826, 10.561, 6.458], [10.743, 8.041, 5.918], [2.814, 4.301, 0.202], [3.555, 2.382, 10.046], [2.207, 8.246, 6.474], [9.631, 6.931, 0.776], [1.629, 7.868, 1.851], [6.159, 4.39, 7.056], [5.874, 5.658, 1.738], [8.674, 4.284, 7.262], [8.971, 3.312, 2.984], [0.699, 6.321, 4.558], [8.496, 8.725, 10.338], [6.296, 9.88, 9.689], [0.02, 1.666, 6.653], [7.99, 4.251, 10.087], [2.48, 1.003, 3.137], [4.82, 4.676, 3.687], [10.023, 3.653, 5.06], [1.417, 5.323, 9.288], [6.284, 8.83, 2.019], [8.423, 10.929, 8.676], [3.164, 6.864, 0.404], [0.564, 10.398, 6.503], [4.876, 7.049, 3.478], [4.055, 3.162, 7.541], [2.254, 1.412, 7.899], [10.595, 4.011, 8.595], [7.332, 2.717, 0.708], [1.238, 3.008, 9.898], [7.64, 3.308, 4.988], [4.544, 5.127, 9.224], [1.264, 9.422, 4.184]], "Si": [[10.235, 3.087, 1.969], [6.999, 1.125, 0.942], [3.655, 1.912, 8.496], [4.656, 4.674, 7.654], [9.763, 7.654, 10.365], [7.982, 0.386, 7.189], [1.022, 9.052, 5.702], [5.133, 8.674, 3.09], [1.364, 1.085, 1.937], [7.429, 3.486, 6.622], [7.865, 10.16, 9.999], [5.082, 10.933, 9.871], [1.605, 2.147, 6.596]]}}, "run_times": ["melt and quench on the learned potential PET-MAD-S 1.6 (with VASP's single points, to correct its pressure), 6 runs (98 to 102 atoms): 2,841 to 8,185 s each on 4 vCPUs (AMD EPYC, Intel Xeon).", "r²SCAN+rVV10 relaxation in VASP, 6 runs (98 to 102 atoms): 354 to 1,032 s each on 16 vCPUs (AMD EPYC, Intel Xeon).", "r²SCAN response to a field in VASP, 4 runs (98 to 100 atoms): 1,713 to 2,471 s each on 16 vCPUs (AMD EPYC).", "r²SCAN+rVV10 force constants in VASP, 4 runs (98 to 100 atoms): 540 to 952 s each on 16 vCPUs (AMD EPYC, Intel Xeon).", "r²SCAN+rVV10 elastic constants in VASP, 6 runs (98 to 102 atoms): 854 to 1,527 s each on 16 vCPUs (AMD EPYC, Intel Xeon).", "HSE06 levels in VASP, 4 runs (98 to 100 atoms): 184 to 236 s each on 16 vCPUs (AMD EPYC).", "r²SCAN optical spectrum in VASP, 4 runs (98 to 100 atoms): 347 to 797 s each on 16 vCPUs (AMD EPYC, Intel Xeon).", "r²SCAN response to a field in VASP (again, by damped steps, as the Born charges had missed their sum rule), 2 runs (100 atoms): 1,430 to 1,923 s each on 16 vCPUs (AMD EPYC, Intel Xeon)."]}